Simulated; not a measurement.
{"formula": "Tl2PbPaBr8", "space_group": "P2/m", "property": "Bader charges", "method": {"name": "r²SCAN+rVV10, with Bader's analysis of the density", "program": "our DFT code", "known_error": "In our tests on over 100 crystals, our DFT code's and VASP's mean charges of an element differed by 0.01 e in the median, and by about 0.3 e at most, in perchlorates, where our DFT code's match a calculation with all the electrons."}, "notes": ["A Bader charge is not an oxidation state: in a salt it's usually smaller, and in an alloy it also counts how the atoms share the space.", "Our own script averages the atoms' charges, and gives any maximum of the density on a bond between two like atoms of a non-metal or metalloid to those atoms.", "The values leave out spin–orbit coupling.", "The remaining notes are on the crystal's structure and ground state.", "Few compounds of Pa have been made, so a missing competing phase is likelier than usual.", "A partly filled 5f shell has several states in r²SCAN, and a calculation can end in one that is up to 0.1 eV per atom above the lowest, with another gap and another ranking of the magnetic orders.", "r²SCAN puts the filled 5f levels of protactinium too high and the empty ones too low, so the real gap may be much wider than r²SCAN's, as it was by 1.5 to 2 eV in our tests of three dioxides.", "With spin–orbit coupling a gap in r²SCAN+rVV10 is usually too narrow, so it needn't be nearer the real one than the gap without.", "r²SCAN+rVV10 can choose the wrong magnetic order, or give one to a crystal that really has none."], "caution": "The crystal's structure or ground state is in some doubt; see the notes after the results.", "structure": {"cell": {"a": 6.636, "b": 8.864, "c": 7.791, "beta": 89.76}, "sites": [["Tl", "2i", 0, 0.2454, 0], ["Pb", "1g", 0.5, 0, 0.5], ["Pa", "1h", 0.5, 0.5, 0.5], ["Br", "2m", 0.2614, 0, 0.1811], ["Br", "2n", 0.2992, 0.5, 0.1906], ["Br", "4o", 0.2456, 0.2683, 0.6256]], "relaxed_in": "r²SCAN+rVV10", "starting_structure": "a calculated one from the Alexandria database"}, "values": {"mean_charges_e": {"Tl": 0.7, "Pb": 1.22, "Pa": 2.31, "Br": -0.62}, "mean_basin_volumes_Å3": {"Tl": 33.2, "Pb": 26.0, "Pa": 20.9, "Br": 41.4}}, "ground_state": {"method": "r²SCAN+rVV10", "program": "our DFT code", "energy_above_hull_meV_per_atom": 79, "magnetic_order": "ferromagnetic", "kind_of_order_is_decided_in_this_method": false}, "notes_on_the_results": {"notes": ["The basins leave out 3% of the cell, where the density is under 0.001 electrons per bohr³.", "The remaining notes are on the crystal's structure and ground state.", "The ground state's moments on protactinium are the spins alone, without the orbital moments that spin–orbit coupling brings. The real moments on protactinium, and their order, may be quite different, or they may vanish.", "The magnetic order is undecided, since the lowest states are too close to rank with confidence."]}, "run_times": {"this_property": ["Our DFT code, r²SCAN+rVV10 single point with Bader charges (12 atoms, 90 k-points, spin-polarised): 24 s on 16 vCPUs (AMD EPYC)."]}}